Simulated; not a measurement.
{"formula": "CaIr2Al2", "space_group": "P4/nmm", "property": "orbital make-up of the electronic states", "method": {"name": "r²SCAN, with Löwdin's projections of the states", "program": "our DFT code", "known_error": "In our tests on 61 crystals, our DFT code and VASP agreed within 0.05 eV on a centre and 1 point on a share nine times in ten, but another choice of orbitals often changes a share by 10 to 60% of itself, and typically moves a centre by 0.1 eV, or by 0.3 for an early metal's d and 0.7 for a metal's p."}, "notes": ["Our DFT code projects the states on free atoms' orbitals, made orthogonal by Löwdin's method, and our own script averages over energy, so counts and shares are approximate.", "A shell's centre is the mean energy of the middle 80% of its filled states, over all its element's atoms, and its marks are the means around their 10% and 90% points. Its count includes its share of the bonds, so a formally empty shell has one too.", "Energies are from the Fermi level, and states are counted down to −12 eV, or −17 for Al 3p. A shell may have gaps between its marks, so its centre is a mean and needn't be a level. Weight in a distant band can pull a mark far out, and the centre too.", "Densities of states are of both spins, and are converged to about 5%, except beside narrow peaks and in dips. Those at the Fermi level are averaged over about 0.1 eV, so beside a steep edge they take in its tail.", "The rest of the states lies in shells that aren't named, such as most elements' outer s, or in no orbital, as between the atoms. Most metals' empty p shells aren't projected on, so their neighbours' counts and shares take in part of that weight.", "The empty d shell of Ca is projected on for the shares, and not for the counts.", "The d shell of Ca is wide enough to take in part of the neighbours' states, so its weight at the Fermi level can be too high.", "These states are calculated without spin–orbit coupling, which would split Ir 5d."], "structure": {"origin_choice": 2, "cell": {"a": 4.23, "c": 10.083}, "sites": [["Ca", "2c", 0.25, 0.25, 0.2386], ["Ir", "2a", 0.75, 0.25, 0], ["Ir", "2c", 0.25, 0.25, 0.6303], ["Al", "2b", 0.75, 0.25, 0.5], ["Al", "2c", 0.25, 0.25, 0.8772]], "relaxed_in": "r²SCAN", "starting_structure": "a calculated one from the Open Quantum Materials Database"}, "values": {"filled_shells": {"Ir 5d": {"electrons_per_atom": 8.4, "centre_eV": -2.58, "lower_mark_eV": -4.4, "upper_mark_eV": -1.2}, "Al 3p": {"electrons_per_atom": 2.1, "centre_eV": -3.44, "lower_mark_eV": -6.4, "upper_mark_eV": -0.8}}, "states_at_the_fermi_level_per_eV_per_atom": 0.32, "mean_states_per_eV_per_atom_in_ranges_from_the_fermi_level": {"−1.5 to 0 eV": 0.54, "−0.3 to 0 eV": 0.34, "0 to 0.3 eV": 0.31, "0 to 1.5 eV": 0.38}, "shares_at_the_fermi_level_percent": {"Ir 5d": 37, "Al 3p": 36, "Ca 3d": 10, "the rest": 18}, "states_at_the_fermi_level_per_eV_per_atom_of_its_element": {"Ca 3d": 0.16, "Ir 5d": 0.29, "Al 3p": 0.29}}, "ground_state": {"method": "r²SCAN", "program": "our DFT code", "energy_above_hull_meV_per_atom": 31, "magnetic_order": "none"}, "repeats": [{"of": "the analysis of the shells", "report": ["Our own script projected VASP's r²SCAN states of our DFT code's structure on free atoms' orbitals, made orthogonal by Löwdin's method, so counts and shares are approximate.", "Filled states per atom, of the shells that this analysis covers, with their centre, and in brackets their mean energies around the 10% and the 90% mark: Ir 5d, 8.4 electrons at −2.57 eV (−4.42 to −1.18); Al 3p, 2.1 electrons at −3.44 eV (−6.42 to −0.81).", "Energies are from the Fermi level, and states are counted down to −12 eV, or −17 for Al 3p. A shell may have gaps between its marks, and a little weight in a distant band can pull either one far out."]}, {"of": "the analysis of the Fermi level", "report": ["Our own script projected VASP's r²SCAN states of our DFT code's structure on free atoms' orbitals, made orthogonal by Löwdin's method, so counts and shares are approximate.", "States at the Fermi level, per eV and per atom of each element: Ca 3d 0.156, Ir 5d 0.293 and Al 3p 0.289. So the states there are 10% Ca 3d, 37% Ir 5d, 36% Al 3p and 17% in other orbitals. The d shell of Ca is wide enough to take in part of its neighbours' states, so its share can be too high.", "All the states, of both spins, per eV and atom: 0.320 at the Fermi level. Below it they average 0.341 over 0.3 eV and 0.540 over 1.5 eV, and above it 0.307 and 0.384.", "Within 1.5 eV of the Fermi level, and averaged over about 0.1 eV, that density is highest (0.93) at −1.15 eV. It is lowest (0.30) at +0.15 eV."]}], "notes_on_the_results": {"notes": ["Within 1.5 eV of the Fermi level the density of states, per eV and atom and averaged over about 0.1 eV, is highest (0.93) at −1.15 eV. Within 1.5 eV of the Fermi level it is lowest (0.30) at +0.15 eV."]}, "run_times": {"this_property": ["Our DFT code, r²SCAN single point with density of states, 2 runs (10 atoms, 324 k-points, 1,792-point k-mesh for the density of states): 15 to 18 s each on 16 vCPUs (AMD EPYC).", "Of these, the runs added for the analysis of the shells (methods run: r²SCAN) used 4.0 vCPU-minutes.", "Of these, the runs added for the analysis of the Fermi level (methods run: r²SCAN) used 4.8 vCPU-minutes.", "A calculation may also rest on runs that weren't added for it."]}}